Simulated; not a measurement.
{"formula": "WRu7", "space_group": "P-6m2", "property": "dilute substitutional solute", "of": {"solute": "Pd"}, "method": {"name": "r²SCAN supercell, relaxed in a fixed cell and corrected for its strain", "program": "dft", "known_error": "In pure non-magnetic metals, plain r²SCAN missed 22 measured heats of solution by 0.13 eV on average and up to 0.5, 32 changes of volume by 0.6 Å³ and up to 3.8, with transition metals' the worst, and 18 bindings with a vacancy by 0.07 eV and up to 0.2, and all three heats at saturation were 0.3 to 0.7 eV too high; no compound was checked."}, "notes": ["One atom of Pd took the place of one of Ru or W in a supercell of 48 atoms that repeats every 9.4 Å, and the atoms were relaxed in the fixed cell. Each of four unlike sites was calculated.", "No site between the atoms was calculated. Each relaxation kept its starting symmetry, so a lower form with less would have been missed. Zero-point motion and the entropy of vibrations are left out.", "An element's sites are numbered in the order in which the structure lists them.", "The values leave out spin–orbit coupling."], "values": {"replaces": "Ru", "site": ["Ru", "3j", 0.4966, 0.5034, 0], "heat_of_solution_from_its_element_eV": 0.28, "chemical_potential_of_the_replaced_atom_for_that_heat_from_its_element_eV": -0.01, "heat_of_solution_at_saturation_eV": 0.38, "change_of_volume_Å3_per_solute_atom": 0.9}, "structure": {"cell": {"a": 5.44, "c": 4.299}, "sites": [["W", "1a", 0, 0, 0], ["Ru", "1d", "1/3", "2/3", 0.5], ["Ru", "3j", 0.4966, 0.5034, 0], ["Ru", "3k", 0.8309, 0.1691, 0.5]], "relaxed_in": "r²SCAN", "starting_structure": "an ordered model of a disordered alloy, made by putting other elements into a structure from the Materials Project or the Crystallography Open Database and relaxing it with the learned potential PET-OMat"}, "ground_state": {"method": "r²SCAN", "program": "dft", "energy_above_hull_meV_per_atom": 0, "magnetic_order": "none"}, "notes_on_the_results": {"notes": ["Its heat of solution on Ru2 is 0.28 eV, counted from fcc Pd (space group Fm-3m, ferromagnetic in r²SCAN, unlike the real metal; the moments lower it by about 10 meV per atom). That is for the growth of the host that favours the solute most, with a chemical potential, counted from the element at 0 K, of −0.01 eV for Ru, in equilibrium with solid W₃Ru₁₃ from our own calculations. It would be 0.29 eV on Ru3, 0.61 eV on Ru1 and 0.93 eV on W, in the growth that favours each. So those differences aren't site preferences. In a growth in which the host is poorest in Ru, the Pd prefers the site of Ru2 to that of W by 0.74 eV. In a growth in which the host is poorest in W, the Pd prefers the site of Ru2 to that of W by 0.63 eV. At saturation the heat on Ru2 is 0.38 eV, with chemical potentials, counted from the elements at 0 K, of −0.09 eV for Pd and −0.01 eV for Ru, in equilibrium with solid W₃Ru₁₃ from our own calculations and solid WPd₈ from Alexandria. That heat depends on how stable solid W₃Ru₁₃ and solid WPd₈ really are, for which only a predicted structure was used. The higher that is, the less dissolves.", "Relaxing moves the nearest atoms: 10 Ru by 0.02 Å outwards on average; 2 W by 0.02 Å outwards on average. By the cell's stress and the host's bulk modulus, each atom of Pd would swell the crystal by 0.9 Å³, or 7% of a mean atom's volume. The Pd has next to no moment."]}, "run_times": {"this_property": ["Choice of a supercell: 3 s on 16 vCPUs (AMD EPYC).", "r²SCAN single point, 3 runs (8 atoms, 1,296 k-points): 21 to 28 s each on 4 vCPUs, summing to 70 s.", "r²SCAN single point, 8 runs (48 atoms): from 41 s (3×3×3 k-mesh, spin-polarised) to 5.9 min (6×6×6 k-mesh) on 16 vCPUs (AMD EPYC), summing to 18 min.", "r²SCAN relaxation in a fixed cell, 8 runs (48 atoms, 3×3×3 k-mesh): from 27 s to 67 s (both of those: 5 steps) on 16 vCPUs, summing to 6.6 min.", "Together these used 6.6 vCPU-hours.", "Its runs, timed or not, include those on the perfect crystal, but not any shared ones behind its elements' energies and its competing phases."]}}